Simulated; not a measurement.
{"formula": "TlCuScS3", "space_group": "P2_1/m", "property": "relaxed structure and formation energy", "method": {"name": "r²SCAN", "program": "our DFT code", "known_error": "On compounds other than oxides and halides in our tests, it missed measured formation enthalpies by 0.06 eV per atom and volumes by 1.6% on average. Its competing phases and elements may have used any of our builds. Put on one zero, their energies agreed within 0.13 meV per atom in nine of ten, but about one magnetic run in fifty ended in another state."}, "notes": ["A learned potential took the relaxation's first steps, and DFT finished it. No distortion of lower symmetry was looked for, except any that an order of spins or orbitals brings, so the crystal may be unstable against one.", "The values with spin–orbit coupling rest on a further run, with no atom moved. All the others leave it out. In our tests on six compounds, our DFT code and VASP differed by 0.01 eV per atom on average in the coupling's effect on the formation energy.", "The hull is built from a list of measured and predicted phases of these elements, in the same method. Most of those were relaxed by a learned potential and then loosely by DFT, which in a few left the potential's cell as it was.", "In our tests the cohesive energies of 22 transition metals missed by 0.4 eV per atom on average, and a compound carries its elements' errors in proportion.", "Without spin–orbit coupling, which lowers free atoms of Tl, Pb, Bi and Po, the cohesive energy is too high.", "The states at the Fermi level are averaged over about 0.1 eV.", "A label such as S1 counts that element's sites, in the structure's order.", "Our list of phases has no other structure of this formula, so none was compared."], "values": {"formation_energy_eV_per_atom": -1.106, "energy_above_hull_meV_per_atom": 54, "cohesive_energy_eV_per_atom": 4.25, "band_gap_eV": 0.0, "states_at_fermi_level_per_eV_per_atom": 0.44, "unenhanced_sommerfeld_coefficient_mJ_per_K2_per_mol_of_atoms": 1.03, "density_g_per_cm3": 5.0, "volume_Å3_per_atom": 22.63, "magnetic_order": "none", "formation_energy_with_spin_orbit_eV_per_atom": -1.08, "band_gap_with_spin_orbit_eV": 0.0, "states_at_fermi_level_with_spin_orbit_per_eV_per_atom": 0.44, "dimensions_of_bonding": 3, "is_polar": false, "nearest_neighbours_Å": {"Cu–S": 2.27, "Sc–S": 2.55, "Tl–S": 3.11}, "neighbours": {"Tl": "7 S at 3.11 to 3.44 Å and 2 Tl at 3.75 Å", "Cu": "4 S (2 at 2.27, 1 at 2.29 and 1 at 2.31 Å), 2 Cu at 2.66 Å and 2 Sc at 3.15 Å [CuS₄ tetrahedron]", "Sc": "6 S at 2.55 to 2.69 Å, 2 Cu at 3.15 Å and 4 Sc (2 at 3.69 and 2 at 3.75 Å) [ScS₆ octahedron, angles 87 to 93°]", "S1": "1 Cu at 2.29 Å, 2 Sc at 2.58 Å and 3 Tl (1 at 3.11 and 2 at 3.25 Å)", "S2": "3 Sc (1 at 2.55 and 2 at 2.59 Å) and 2 Tl at 3.12 Å", "S3": "3 Cu (2 at 2.27 and 1 at 2.31 Å), 1 Sc at 2.69 Å and 2 Tl at 3.44 Å"}, "shortest_distances_of_other_pairs_Å": {"Tl–Cu": 3.86}, "lowest_mixture_of_other_formulas": [{"formula": "TlScS2", "space_group": "P6_3/mmc", "share_of_atoms": 0.667, "formation_energy_eV_per_atom": -1.594, "structure_is_from": "the Materials Project"}, {"formula": "CuS", "space_group": "R-3m", "share_of_atoms": 0.333, "formation_energy_eV_per_atom": -0.293, "structure_is_from": "our own calculations"}], "energy_above_that_mixture_meV_per_atom": 54}, "structure": {"cell": {"a": 8.507, "b": 3.754, "c": 9.056, "beta": 110.1}, "sites": [["Tl", "2e", 0.2096, 0.25, 0.2265], ["Cu", "2e", 0.0836, 0.25, 0.6005], ["Sc", "2e", 0.6724, 0.25, 0.143], ["S", "2e", 0.1217, 0.25, 0.8638], ["S", "2e", 0.5318, 0.25, 0.8445], ["S", "2e", 0.8007, 0.25, 0.459]], "relaxed_in": "r²SCAN", "before_relaxation": {"source": "a calculated one from the Alexandria database", "space_group": "P2_1/m", "cell": {"a": 8.56, "b": 3.763, "c": 9.168, "beta": 110.69}, "sites": [["Tl", "2e", 0.2113, 0.25, 0.2265], ["Cu", "2e", 0.0843, 0.25, 0.6018], ["Sc", "2e", 0.673, 0.25, 0.1438], ["S", "2e", 0.1216, 0.25, 0.8632], ["S", "2e", 0.5316, 0.25, 0.8464], ["S", "2e", 0.7986, 0.25, 0.4583]]}}, "notes_on_the_results": {"notes": ["Through its 7 S, Tl shares faces with 2 Tl, edges with 2 Tl, 3 Cu and 4 Sc, and corners with 3 Cu and 6 Sc. Through its 4 S, Cu shares edges with 3 Tl, 2 Cu and 2 Sc, and corners with 3 Tl, 2 Cu (Cu–S–Cu 112°) and 1 Sc. Through its 6 S, Sc shares edges with 4 Tl, 2 Cu and 4 Sc, and corners with 6 Tl and 1 Cu.", "The formation energy is relative to hcp Tl, fcc Cu, hcp Sc (ferromagnetic in r²SCAN, unlike the real metal; the moments lower that metal by about 40 meV per Sc atom) and orthorhombic S₈.", "The CuS in the mixture lies 8 meV per atom below a measured form, which is in space group P6_3/mmc (COD 9009723).", "No lower state came from starting with parallel or opposed spins."]}, "run_times": {"relaxation_and_ground_state": ["The learned potential PET-MAD, first guess at the structure, which DFT may not use (12 atoms): 12 s on 4 vCPUs (AMD EPYC).", "Our DFT code, r²SCAN single point, 4 runs (12 atoms): from 14 s (120 k-points, light settings) to 36 s (36 k-points, spin-polarised) on 4 vCPUs (Intel Xeon), summing to 91 s.", "Our DFT code, r²SCAN single point, 8 runs (spin-polarised, light settings): from 6 s (12 atoms, 120 k-points) to 54 s (24 atoms, 60 k-points) on 16 vCPUs, summing to 3.1 min.", "Our DFT code, r²SCAN relaxation, 2 runs (12 atoms): 8 s (330 k-points, 3 steps) and 11 s (144 k-points, 8 steps) on 16 vCPUs (AMD EPYC).", "Our DFT code, r²SCAN single point with band energies (12 atoms, 168 k-points, bands at 261 k-points): 9 s on 16 vCPUs (AMD EPYC).", "Our DFT code, r²SCAN single point with density of states (12 atoms, 72 k-points, 576-point k-mesh for the density of states): 14 s on 16 vCPUs (Intel Xeon).", "Our DFT code, r²SCAN+SOC single point with density of states (12 atoms, 72 k-points, 576-point k-mesh for the density of states): 22 s on 16 vCPUs (AMD EPYC).", "Together these used 74 vCPU-minutes."]}}